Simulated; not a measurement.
{"formula": "Sb2Se", "space_group": "C2/m", "property": "band gap", "method": {"name": "HSE06, without phonons or spin–orbit coupling, but for the values that name the coupling", "program": "dft", "known_error": "In our tests HSE06 closed several narrow gaps, of up to 0.3 eV, and an optical one of 0.75 eV. A zero can also be false where the real crystal has a lower symmetry."}, "notes": ["The calculation keeps the crystal's symmetry, so it could miss a gap that needs orbitals or charges to order, or atoms to pair."], "caution": "The crystal's structure or ground state is in some doubt; see the notes after the results.", "values": {"band_gap_eV": 0.0, "band_gap_with_spin_orbit_eV": 0.0}, "structure": {"cell": {"a": 12.671, "b": 4.177, "c": 7.279, "beta": 121.47}, "sites": [["Sb", "2a", 0, 0, 0], ["Sb", "2d", 0, 0.5, 0.5], ["Sb", "4i", 0.1747, 0, 0.8291], ["Se", "4i", 0.3582, 0, 0.701]], "relaxed_in": "r²SCAN+rVV10", "starting_structure": "a calculated one from the Alexandria database"}, "ground_state": {"method": "r²SCAN+rVV10", "program": "dft", "energy_above_hull_meV_per_atom": 75, "band_gap_eV": 0.0, "band_gap_with_spin_orbit_eV": 0.0, "magnetic_order": "none"}, "notes_on_the_results": {"notes": ["When HSE06 is made self-consistent with spin–orbit coupling, there is still no gap.", "The remaining notes are on the crystal's structure and ground state.", "Another structure of this formula, one built by analogy with a form of Sb₂Te, in space group P-3m1, whose strongest bonds, judged by their lengths, form layers, lies 53 meV per atom below the crystal."]}, "run_times": {"this_property": ["HSE06 single point with band energies (6 atoms, 108 k-points, bands at 13 k-points): 24 s on 16 vCPUs (AMD EPYC).", "r²SCAN+SOC single point with band energies (6 atoms, 189 k-points, with a search for the band edges over many further k-points): 20 s on 16 vCPUs (AMD EPYC).", "HSE06+SOC single point with band energies (6 atoms, 108 k-points, bands at 4 k-points): 3.5 min on 16 vCPUs (AMD EPYC).", "r²SCAN single point, 2 runs (6 atoms): 6 s (72 k-points) and 18 s (576 k-points) on 4 vCPUs (AMD EPYC).", "r²SCAN single point with band energies (6 atoms, 288 k-points, bands at 386 k-points): 11 s on 16 vCPUs (AMD EPYC).", "Together these used 72 vCPU-minutes."]}}